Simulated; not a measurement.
{"formula": "Cs4AsH", "space_group": "C2/c", "property": "band gap", "method": {"name": "HSE06, without phonons or spin–orbit coupling, but for the values that name the coupling", "program": "dft", "known_error": "In our tests on 150 semiconductors to which it gave 1 to 4 eV, HSE06 missed the measured gap by 0.3 eV on average, and was up to about 1 eV too narrow in ionic ones."}, "notes": ["HSE06's band edges were sought on its k-mesh, at points where the ground state's bands lie at or near their edges, and where its own levels pointed to a narrower gap. So a place that symmetry doesn't fix is usually taken from those bands, and is only rough.", "Coordinates of k are in the reciprocal axes of the conventional cell."], "caution": "The crystal's structure or ground state is in some doubt; see the notes after the results.", "values": {"band_gap_eV": 1.21, "gap_type": "indirect", "valence_top_at": "near k = (0.37, 0, 0.13)", "conduction_bottom_at": "Γ", "least_direct_gap_eV": 1.32, "least_direct_gap_at": "Γ", "band_gap_with_spin_orbit_eV": 1.21}, "structure": {"cell": {"a": 9.712, "b": 14.997, "c": 6.863, "beta": 107.58}, "sites": [["Cs", "8f", 0.1127, 0.1614, 0.0517], ["Cs", "8f", 0.1995, 0.4291, 0.3756], ["As", "4e", 0, 0.6391, 0.25], ["H", "4e", 0, 0.9968, 0.25]], "relaxed_in": "r²SCAN+rVV10", "starting_structure": "a calculated one from the Alexandria database"}, "ground_state": {"method": "r²SCAN+rVV10", "program": "dft", "energy_above_hull_meV_per_atom": 27, "band_gap_eV": 0.93, "magnetic_order": "none"}, "notes_on_the_results": {"notes": ["Spin–orbit coupling doesn't change the gap in r²SCAN on this structure, and so is taken not to change HSE06's.", "The remaining notes are on the crystal's structure and ground state.", "The crystal's relaxation moved far from the starting structure."]}, "run_times": {"this_property": ["HSE06 single point with band energies (12 atoms, 30 k-points, bands at 6 k-points): 24 s on 32 vCPUs (Intel Xeon).", "r²SCAN single point, 2 runs (12 atoms): 10 s (24 k-points) and 22 s (96 k-points) on 4 vCPUs (Intel Xeon).", "r²SCAN single point with band energies (12 atoms, 60 k-points, bands at 76 k-points): 10 s on 16 vCPUs (AMD EPYC).", "r²SCAN single point with band energies (12 atoms, 60 k-points, bands at 15 k-points): 24 s on 4 vCPUs (Intel Xeon).", "r²SCAN+SOC single point with band energies (12 atoms, 30 k-points, with a search for the band edges over many further k-points): 14 s on 16 vCPUs (AMD EPYC).", "Together these used 23 vCPU-minutes.", "Of these, the runs added for a study of the band edges with spin–orbit coupling (methods run: r²SCAN, r²SCAN+SOC) used 10 vCPU-minutes.", "A calculation may also rest on runs that weren't added for it."]}}